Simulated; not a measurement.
{"formula": "CrAsS", "space_group": "Pca2_1", "property": "band gap and magnetic moments under pressure", "method": {"name": "r²SCAN, from cells of slightly less and more volume with the shape and atoms relaxed, at 0 K", "program": "dft", "known_error": "In our tests of r²SCAN on nine mostly stiff crystals without moments, the gap's dE/d ln V was on average 1.0 eV from the measured one and its dE/dP 7 meV per GPa, though a soft crystal's error per GPa can be many times that, and those tests say nothing of a magnet's slopes."}, "notes": ["The remaining notes are on the crystal's structure and ground state.", "r²SCAN can choose the wrong magnetic order, or give one to a crystal that really has none."], "caution": "Some of these results are doubtful; see the notes after them.", "structure": {"cell": {"a": 5.943, "b": 5.96, "c": 5.939}, "sites": [["Cr", "4a", 0.0067, 0.2388, 0], ["As", "4a", 0.1146, 0.6366, 0.111], ["S", "4a", 0.1088, 0.1387, 0.3884]], "relaxed_in": "r²SCAN", "starting_structure": "a guess, made by putting other elements into a known structure and scaling its cell"}, "values": {"gap_slope_with_pressure_meV_per_GPa": 36.6, "gap_slope_with_log_volume_eV": -3.64, "least_direct_gap_slope_with_log_volume_eV": null, "log_moment_slope_with_log_volume": 0.48, "hydrostatic_bulk_modulus_GPa": 99.5}, "ground_state": {"method": "r²SCAN", "program": "dft", "energy_above_hull_meV_per_atom": 55, "band_gap_eV": 1.26, "magnetic_order": "ferromagnetic"}, "notes_on_the_results": {"notes": ["With 2% less and more volume (steps of 0.02 in ln V), and the shape and atoms relaxed, in the same magnetic order, the pressure changes by +2.09 and −1.89 GPa, which is a bulk modulus of 99.5 GPa. Each 1% of volume changes a by 0.34%, b by 0.33% and c by 0.34%.", "The r²SCAN gap changes by +73 meV when squeezed and by −72 meV when stretched, so dE/d ln V is −3.64 eV and dE/dP is 36.6 meV per GPa.", "The least direct gap changes by −34 meV when squeezed and by −13 meV when stretched. Those make no single slope. The squeezed side alone gives a dE/d ln V of 1.71 eV and the stretched side −0.63, and neither counts as a result.", "The integral of the spin density's size, which is 1.19 μB per atom, changes by −0.94% when squeezed and by +0.98% when stretched, so d ln m/d ln V is 0.48. The net moment doesn't change.", "The remaining notes are on the crystal's structure and ground state.", "Without a U, the gap in r²SCAN of a compound with moments on an open d shell can be several times too narrow."]}, "run_times": {"this_property": ["r²SCAN relaxation in a fixed cell, 6 runs (12 atoms, 200 k-points, spin-polarised): from 42 s (3 steps) to 65 s (4 steps) on 16 vCPUs (Intel Xeon), summing to 5.2 min.", "r²SCAN single point with band energies, 3 runs (12 atoms, 200 k-points, bands at 48 k-points, spin-polarised): 27 to 33 s each on 16 vCPUs (Intel Xeon), summing to 87 s.", "Together these used 1.8 vCPU-hours."]}}